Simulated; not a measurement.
{"formula": "GaSe", "space_group": "P6_3mc", "property": "pair of antisites", "of": {"defect": "Ga and Se on each other's sites", "charge": 0}, "method": {"name": "r²SCAN+rVV10 supercell, relaxed in a fixed cell", "program": "dft", "known_error": "It wasn't checked against measurement; in our tests larger cells changed it by up to 0.52 eV, and may change it by more where the two atoms aren't neighbours or leave their sites."}, "notes": ["Two nearby atoms of unlike elements, from among Ga and Se, were exchanged in a supercell of 112 atoms that repeats every 9.9 Å, and all atoms were relaxed in the fixed cell.", "Only the neutral defect was calculated, though in a crystal with a gap a charged one may cost less.", "An element's sites are numbered in the order in which the structure lists them.", "The remaining notes are on the crystal's structure and ground state.", "The gap in r²SCAN+rVV10 is typically 20 to 30% too narrow, by our tests."], "values": {"energy_to_exchange_two_nearby_atoms_eV": 3.86}, "structure": {"cell": {"a": 3.755, "c": 32.175}, "sites": [["Ga", "2a", 0, 0, 0], ["Ga", "2a", 0, 0, 0.0756], ["Ga", "2b", "1/3", "2/3", 0.2496], ["Ga", "2b", "1/3", "2/3", 0.3252], ["Se", "2a", 0, 0, 0.2137], ["Se", "2a", 0, 0, 0.3612], ["Se", "2b", "1/3", "2/3", 0.464], ["Se", "2b", "1/3", "2/3", 0.6116]], "relaxed_in": "r²SCAN+rVV10", "starting_structure": "a measured one from the Crystallography Open Database"}, "ground_state": {"method": "r²SCAN+rVV10", "program": "dft", "energy_above_hull_meV_per_atom": 0, "magnetic_order": "none"}, "notes_on_the_results": {"notes": ["The cheapest pair is Ga2–Se4 (2.46 Å), whose exchange takes 3.86 eV.", "The mean distance to the atoms that were nearest to each site goes from 2.45 to 2.80 Å with Se on Ga2's site (2 Ga and 2 Se, which end at 2.28 to 3.29 Å) and from 2.46 to 2.43 Å with Ga on Se4's site (1 Se and 2 Ga, which end at 2.28 to 2.50 Å). Those atoms are each site's nearest before the swap, and needn't be so afterwards. The distances that shorten by 0.4 Å or more, to under 3.6 Å, are 2 Ga–Ga from 4.19 to 3.52 Å. In all, 2 Ga and 1 Se move by 0.6 to 1.1 Å.", "The crystal's gap in r²SCAN+rVV10 is 1.44 eV, and the swap leaves 2.0 empty states in it, about 0.3 eV above the valence band.", "A learned potential (PET-OMat) gave DFT its first guesses, and found no other low minimum by pushing the atoms around this pair, leaving aside any in which it goes back. Also relaxed: Ga1–Se3 (2.46 Å), 0.01 eV higher; Ga4–Se2 (2.46 Å), 0.02 eV higher; Ga3–Se1 (2.46 Å), 0.06 eV higher; Ga1–Se4 (4.19 Å), 1.47 eV higher; Ga3–Se2 (4.19 Å), 1.48 eV higher. Further pairs were relaxed only with that potential, which puts Ga2–Se3 (4.19 Å), Ga4–Se1 (4.19 Å), Ga3–Se4 (4.94 Å) and 10 more higher, though it can misrank them. The relaxation kept any symmetry that the pair has, which may be all that stops its atoms from going back."]}, "run_times": {"this_property": ["Choice of a supercell: 1 s on 16 vCPUs (Intel Xeon).", "The learned potential PET-OMat, relaxations of a supercell with an antisite pair (112 atoms, 19 defect positions): 2.3 min on 16 vCPUs (Intel Xeon).", "r²SCAN+rVV10 relaxation in a fixed cell, 7 runs (112 atoms, 4 k-points): from 1.7 min (5 steps) to 3.8 min (9 steps) on 16 vCPUs (AMD EPYC), summing to 19 min.", "r²SCAN+rVV10 single point, 17 runs: from 21 s (16 atoms, 63 k-points) to 3.2 min (112 atoms, 9 k-points) on 16 vCPUs (AMD EPYC), summing to 40 min.", "r²SCAN+rVV10 single point (16 atoms, 28 k-points): 30 s on 4 vCPUs (AMD EPYC).", "Together these used 17 vCPU-hours.", "Its runs, timed or not, include those on the perfect crystal."]}}